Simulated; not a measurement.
{"formula": "Ca3Al2Ge3O12", "space_group": "Ia-3d", "property": "relaxed structure and formation energy", "method": {"name": "r²SCAN", "program": "dft", "known_error": "On oxides and halides in our tests, it missed measured formation enthalpies by 0.07 eV per atom and volumes by 1% on average. Its competing phases and elements may have used any of our builds. Put on one zero, their energies agreed within 0.13 meV per atom in nine of ten, but about one magnetic run in fifty ended in another state."}, "notes": ["A learned potential took the relaxation's first steps, and DFT finished it. No distortion of lower symmetry was looked for, except any that an order of spins or orbitals brings, so the crystal may be unstable against one.", "The hull is built from a list of measured and predicted phases of these elements, in the same method. Most of those were relaxed by a learned potential and then loosely by DFT, which in a few left the potential's cell as it was.", "The formation energy is relative to fcc Ca, fcc Al, diamond Ge and O₂ molecules.", "Our list of phases has no other structure of this formula, so none was compared.", "The relaxed crystal is itself among the listed phases, one from the Materials Project.", "The gap in r²SCAN is typically 20 to 30% too narrow, by our tests."], "structure": {"cell": {"a": 12.116}, "sites": [["Ca", "24c", 0.125, 0, 0.25], ["Al", "16a", 0, 0, 0], ["Ge", "24d", 0.375, 0, 0.25], ["O", "96h", 0.0331, 0.0477, 0.6476]], "relaxed_in": "r²SCAN", "before_relaxation": {"source": "a calculated one from the Materials Project", "space_group": "Ia-3d", "cell": {"a": 12.249}, "sites": [["Ca", "24c", 0.125, 0, 0.25], ["Al", "16a", 0, 0, 0], ["Ge", "24d", 0.375, 0, 0.25], ["O", "96h", 0.0323, 0.0471, 0.6477]]}}, "values": {"formation_energy_eV_per_atom": -2.781, "energy_above_hull_meV_per_atom": 0, "cohesive_energy_eV_per_atom": 5.74, "band_gap_eV": 4.51, "gap_is_direct": true, "least_direct_gap_eV": 4.51, "density_g_per_cm3": 4.36, "volume_Å3_per_atom": 11.12, "magnetic_order": "none", "dimensions_of_bonding": 3, "is_polar": false, "nearest_neighbours_Å": {"Ge–O": 1.76, "Al–O": 1.92, "Ca–O": 2.35}, "neighbours": {"Ca": "8 O (4 at 2.35 and 4 at 2.50 Å)", "Al": "6 O at 1.92 Å [AlO₆ octahedron]", "Ge": "4 O at 1.76 Å [GeO₄ tetrahedron, angles 102 to 113°]", "O": "1 Ge at 1.76 Å, 1 Al at 1.92 Å (Ge–O–Al 133°) and 2 Ca at 2.35 and 2.50 Å"}, "shortest_distances_of_other_pairs_Å": {"Ca–Ge": 3.03, "Ca–Al": 3.39, "Al–Ge": 3.39, "Ca–Ca": 3.71, "Ge–Ge": 3.71}, "lowest_mixture_of_other_formulas": [{"formula": "CaGeO3", "space_group": "I4_1/a", "share_of_atoms": 0.75, "formation_energy_eV_per_atom": -2.536, "structure_is_from": "the Materials Project"}, {"formula": "Al2O3", "space_group": "R-3c", "share_of_atoms": 0.25, "formation_energy_eV_per_atom": -3.308, "structure_is_from": "the Materials Project"}], "energy_above_that_mixture_meV_per_atom": -53}, "measured": ["Measured: density 4.37 g/cm³ (garnet, powder, buoyancy in n-octane).", "Measured: optical gap 6.0 eV (garnet, approximate, absorption edge near 210 nm, diffuse reflectance)."], "notes_on_the_results": {"notes": ["Through its 8 O, Ca shares edges with 4 Ca, 4 Al and 2 Ge, and corners with 4 Ge. Through its 6 O, Al shares edges with 6 Ca, and corners with 6 Ge. Through its 4 O, Ge shares edges with 2 Ca, and corners with 4 Ca and 4 Al.", "No moments survive from a start with parallel spins.", "The band gap is direct, at Γ."]}, "run_times": {"relaxation_and_ground_state": ["The learned potential PET-MAD, first guess at the structure, which DFT may not use (80 atoms): 14 s on 4 vCPUs (AMD EPYC).", "r²SCAN single point, 2 runs (80 atoms): 38 s (4×4×4 k-mesh) and 49 s (3×3×3 k-mesh, spin-polarised) on 4 vCPUs (Intel Xeon 6975P-C).", "r²SCAN relaxation (80 atoms, 3×3×3 k-mesh, 3 steps): 11 s on 16 vCPUs (AMD EPYC).", "r²SCAN single point with band energies, 2 runs (80 atoms, 3×3×3 k-mesh): 29 s (bands at 2 k-points) and 34 s (bands at 8 k-points) on 4 vCPUs.", "Together these used 14 vCPU-minutes."]}}